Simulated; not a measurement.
{"formula": "Rb8O3Cl2", "space_group": "C2/m", "property": "electric field gradients and quadrupole couplings", "method": {"name": "r²SCAN+rVV10", "program": "dft", "known_error": "In our tests on 74 crystals, 83 quadrupole couplings of various elements lay typically 10% from the measured ones, and within 25% four times in five, though small ones can be far off."}, "notes": ["The gradients are for atoms at rest. Vzz is the tensor's principal value of largest size. A coupling is the size of eQVzz/h, for the isotope's tabulated quadrupole moment Q (Stone, IAEA, INDC(NDS)-0833, 2021). A site's number counts its element's sites in the structure's order."], "caution": "The crystal's structure or ground state is in some doubt; see the notes after the results.", "structure": {"cell": {"a": 15.412, "b": 8.385, "c": 7.13, "beta": 109.17}, "sites": [["Rb", "4i", 0.095, 0, 0.4048], ["Rb", "4i", 0.3862, 0, 0.5108], ["Rb", "8j", 0.1011, 0.217, 0.8873], ["O", "2a", 0, 0, 0], ["O", "4h", 0, 0.2599, 0.5], ["Cl", "4i", 0.2747, 0, 0.8369]], "relaxed_in": "r²SCAN+rVV10", "starting_structure": "a calculated one from the Alexandria database"}, "values": {"sites": {"Rb1": {"Vzz_1e21_V_per_m2": 6.59, "asymmetry": 0.33, "isotope": "87Rb", "quadrupole_coupling_size_MHz": 21.3, "highest_NQR_line_MHz": 10.8}, "Rb2": {"Vzz_1e21_V_per_m2": 10.4, "asymmetry": 0.24, "isotope": "87Rb", "quadrupole_coupling_size_MHz": 33.5, "highest_NQR_line_MHz": 16.9}, "Rb3": {"Vzz_1e21_V_per_m2": 8.2, "asymmetry": 0.13, "isotope": "87Rb", "quadrupole_coupling_size_MHz": 26.5, "highest_NQR_line_MHz": 13.3}, "O1": {"Vzz_1e21_V_per_m2": -1.55, "asymmetry": 0.68, "isotope": "17O", "quadrupole_coupling_size_MHz": 0.959, "highest_NQR_line_MHz": 0.267}, "O2": {"Vzz_1e21_V_per_m2": 1.25, "asymmetry": 0.33, "isotope": "17O", "quadrupole_coupling_size_MHz": 0.772, "highest_NQR_line_MHz": 0.227}, "Cl": {"Vzz_1e21_V_per_m2": 0.42, "asymmetry": 0.56, "Vzz_axis": "towards a neighbouring Rb", "isotope": "35Cl", "quadrupole_coupling_size_MHz": 0.82, "highest_NQR_line_MHz": 0.431}}}, "ground_state": {"method": "r²SCAN+rVV10", "program": "dft", "energy_above_hull_meV_per_atom": 44, "magnetic_order": "none"}, "notes_on_the_results": {"notes": ["By Löwdin's projections, Cl's p orbital along the axis of Vzz holds 1.93 electrons, and the two across it 1.93 each on average. These counts move charge from anions to cations, so they compare only between sites with like neighbours, and to about 0.03 electron. In our tests an imbalance of under 0.2 electron followed the gradient poorly.", "The remaining notes are on the crystal's structure and ground state.", "At its size, the gap in r²SCAN+rVV10 is typically 20 to 40% too narrow, by our tests, and can be under half the real one."]}, "run_times": {"this_property": ["r²SCAN+rVV10 single point with electric field gradients (13 atoms, 100 k-points): 12 s on 16 vCPUs (Intel Xeon).", "r²SCAN+rVV10 single point (13 atoms, 100 k-points): 21 s on 16 vCPUs (Intel Xeon).", "Together these used 8.8 vCPU-minutes."]}}